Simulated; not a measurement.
{"formula": "LaSeF", "space_group": "P-6m2", "property": "infrared spectrum", "method": {"name": "r²SCAN, from the harmonic vibrations at Γ and the Born charges", "program": "dft", "known_error": "In our tests of r²SCAN on 200 measured infrared and Raman lines of 41 crystals, half of the frequencies were within 1.6% and nine in ten within 7%, soft ones worst, but no intensity was compared with a measurement."}, "notes": ["Only a few kinds of bond are examined in naming a mode's motion, so it may also stretch others.", "The lines are at their harmonic, transverse frequencies. Stability away from Γ wasn't calculated. Intensities are areas, averaged over directions and for a mole of the formula as it's written. A relative one has the largest as 100. Brackets give the direction of the field that is absorbed. Only the main shares of the kinetic energy are given.", "The remaining notes are on the crystal's structure and ground state.", "The gap in r²SCAN is typically 20 to 30% too narrow, by our tests."], "caution": "The crystal's structure or ground state is in some doubt; see the notes after the results.", "structure": {"cell": {"a": 4.199, "c": 4.206}, "sites": [["La", "1a", 0, 0, 0], ["Se", "1d", "1/3", "2/3", 0.5], ["F", "1e", "2/3", "1/3", 0]], "relaxed_in": "r²SCAN", "starting_structure": "a calculated one from the Alexandria database"}, "values": {"infrared_active_lines": 4, "strongest_line_cm-1": 304, "its_intensity_km_per_mol": 559, "total_intensity_km_per_mol": 1161, "highest_polar_longitudinal_frequency_cm-1": 373, "lines": [{"frequency_cm-1": 122, "symmetry": "A2″ (∥ c)", "relative_intensity": 50, "raman_active": false, "kinetic_energy": "Se 49%, La 41%"}, {"frequency_cm-1": 129, "symmetry": "E′ (⊥ c)", "relative_intensity": 55, "raman_active": true, "kinetic_energy": "Se 65%, La 35%"}, {"frequency_cm-1": 217, "symmetry": "A2″ (∥ c)", "relative_intensity": 2, "raman_active": false, "kinetic_energy": "F 82%, Se 18%"}, {"frequency_cm-1": 304, "symmetry": "E′ (⊥ c)", "relative_intensity": 100, "raman_active": true, "kinetic_energy": "F 92%", "motion": "stretches La–F"}]}, "ground_state": {"method": "r²SCAN", "program": "dft", "energy_above_hull_meV_per_atom": 16, "magnetic_order": "none"}, "notes_on_the_results": {"notes": ["By symmetry, the optical modes are 2A2″, seen in infrared spectra alone; and 2E′, seen in both Raman and infrared spectra.", "The Born charges, as means over directions and each element's atoms, are 4.25 for La, −2.40 for Se and −1.85 for F. A line's dipole needn't follow from the mean Born charges, since their principal values run from −2.18 to −1.19 for F.", "The remaining notes are on the crystal's structure and ground state.", "The crystal lies 16 meV per atom above another structure of this formula, one from the Materials Project in space group P6_3/mmc."]}, "run_times": {"this_property": ["r²SCAN DFPT Γ-point phonons, permittivity and Born charges with their ground state (3 atoms, 7×7×7 k-mesh, further k-points of its own for the field's response): 30 s on 4 vCPUs (Intel Xeon)."]}}